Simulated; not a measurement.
{"formula": "CsMgAcF6", "space_group": "Imma", "property": "electric field gradients and quadrupole couplings", "method": {"name": "r²SCAN", "program": "dft", "known_error": "In our tests on 74 crystals, 83 quadrupole couplings of various elements lay typically 10% from the measured ones, and within 25% four times in five, though small ones can be far off."}, "notes": ["The gradients are for atoms at rest. Vzz is the tensor's principal value of largest size. A coupling is the size of eQVzz/h, for the isotope's tabulated quadrupole moment Q (Stone, IAEA, INDC(NDS)-0833, 2021). A site's number counts its element's sites in the structure's order.", "We haven't compared a gradient at Ac with measurement, so the known error doesn't cover it.", "The values leave out spin–orbit coupling.", "The remaining notes are on the crystal's structure and ground state.", "The gap of a halide in r²SCAN is typically 25 to 35% too narrow, by our tests."], "caution": "Some of these results are doubtful; see the notes after them.", "structure": {"cell": {"a": 7.559, "b": 8.336, "c": 10.303}, "sites": [["Cs", "4e", 0, 0.25, 0.5835], ["Mg", "4c", 0.25, 0.25, 0.25], ["Ac", "4a", 0, 0, 0], ["F", "4e", 0, 0.25, 0.1813], ["F", "4e", 0, 0.25, 0.8771], ["F", "16j", 0.2267, 0.079, 0.3825]], "relaxed_in": "r²SCAN", "starting_structure": "a calculated one from the Alexandria database"}, "values": {"sites": {"Cs": {"Vzz_1e21_V_per_m2": 7.64, "asymmetry": 0.12, "isotope": "133Cs", "quadrupole_coupling_size_MHz": 0.634, "highest_NQR_line_MHz": 0.136}, "Mg": {"Vzz_1e21_V_per_m2": 1.49, "asymmetry": 0.03, "Vzz_axis": "at 74° to its shortest bond (to F)", "isotope": "25Mg", "quadrupole_coupling_size_MHz": 7.16, "highest_NQR_line_MHz": 2.15}, "Ac": {"Vzz_1e21_V_per_m2": -29.6, "asymmetry": 0.68}, "F1": {"Vzz_1e21_V_per_m2": -1.4, "asymmetry": 0.9}, "F2": {"Vzz_1e21_V_per_m2": 0.42, "asymmetry": 0.19}, "F3": {"Vzz_1e21_V_per_m2": 2.44, "asymmetry": 0.39}}}, "ground_state": {"method": "r²SCAN", "program": "dft", "energy_above_hull_meV_per_atom": 77, "magnetic_order": "none"}, "notes_on_the_results": {"notes": ["Among the atoms of Mg, Vzz lies along 2 different directions.", "Where the asymmetry is near 1, Vzz's sign and axis say little."]}, "run_times": {"this_property": ["r²SCAN single point with electric field gradients (18 atoms, 5×5×5 k-mesh): 22 s on 4 vCPUs (Intel Xeon)."]}}